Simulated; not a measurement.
{"formula": "RbLiIrCl6", "space_group": "P312", "property": "refractive index and optical absorption", "method": {"name": "r²SCAN+rVV10 by independent particles, moved to HSE06's gap, without excitons, local fields, phonons or spin–orbit coupling", "program": "dft", "known_error": "We have no test on magnets, and in our tests on 54 other crystals with direct gaps over 1.2 eV, it missed the refractive index measured below the gap by 3% on average."}, "notes": ["Spin–orbit coupling, which is left out, may change the gap and this spectrum.", "The onsets share the error of HSE06's gap. In our one test on a magnet of a 4d or 5d metal HSE06's gap was about 2 eV wider than the measured one, and in 44 magnetic insulators of 3d metals it missed by 0.7 eV on average.", "The remaining notes are on the crystal's structure and ground state.", "Without a U, the gap in r²SCAN+rVV10 of a compound with moments on an open d shell can be several times too narrow.", "The magnetic orders were compared without spin–orbit coupling, which is strong on Ir, and can change which is lowest.", "r²SCAN+rVV10 can choose the wrong magnetic order, or give one to a crystal that really has none."], "caution": "Some of these results are doubtful; see the notes after them.", "values": {"refractive_index_at_long_wavelengths": 2.06, "electronic_permittivity": 4.24, "refractive_index_at_589_nm": 1.72, "refractive_index_at_589_nm_by_polarisation": {"across c": 1.61, "along c": 1.93}, "birefringence_at_long_wavelengths": 0.377, "birefringence_at_589_nm": 0.467, "abbe_number": null, "onset_of_direct_absorption_at_1_per_μm_eV": 1.27, "onset_above_band_gap_eV": 0.01, "onset_of_direct_absorption_at_10_per_μm_eV": 1.39, "direct_absorption_at_589_nm_per_μm": 0, "efficiency_of_an_ideal_solar_cell_0.5_μm_thick_by_direct_absorption_percent": 20.7}, "structure": {"cell": {"a": 6.262, "c": 7.297}, "sites": [["Rb", "1a", 0, 0, 0], ["Li", "1d", "1/3", "2/3", 0.5], ["Ir", "1f", "2/3", "1/3", 0.5], ["Cl", "6l", 0.3732, 0.022, 0.685]], "relaxed_in": "r²SCAN+rVV10", "starting_structure": "a calculated one from the Alexandria database"}, "ground_state": {"method": "r²SCAN+rVV10", "program": "dft", "energy_above_hull_meV_per_atom": 63, "magnetic_order": "ferromagnetic", "kind_of_order_is_decided_in_this_method": false}, "notes_on_the_results": {"notes": ["Every transition is moved up by 1.11 eV, which makes the least direct gap 1.27 eV, as in HSE06. That is also its band gap.", "The transition across r²SCAN+rVV10's least direct gap, at M, is forbidden or nearly so: its Kane energy 2|p|²/m is under 0.01 eV. No transition at that point up to 3.0 eV higher has a mean Kane energy of 1 eV.", "Some polarisation reaches 1 per μm at 1.27 eV, and at 1.37 eV all of them do, a spread of 0.10 eV. By axis, it is first reached at 1.27 eV across c and 1.37 eV along c.", "Up to 8 eV, the mean ε₂, smoothed by 0.1 eV, has 6 peaks, of which the lowest in energy and the most prominent are 5.2 at 1.5 eV, 1.8 at 3.3 eV, 3.7 at 5.8 eV and 6.6 at 7.2 eV.", "The mean index rises by 0.4312 from 656 to 486 nm, for an Abbe number of 1.7, which doesn't count, since the crystal absorbs at or near those wavelengths.", "Sunlight (AM1.5G) offers 36.8 mA/cm² above the band gap of 1.27 eV, of which a film 500 nm thick on a mirror, with no reflection at its front, absorbs 23.5. With only the radiative loss of a perfect absorber with that gap, a film's efficiency would be 20.7%. That is as uncertain as the absorption near the edge.", "The shift exceeds the gap that it corrects, so the strength of the absorption near the edge is uncertain. Where that absorption is strong, the index is uncertain too, even at long wavelengths. In a magnet one shift for all transitions is crude, and those within an ion's own shell, which colour many such crystals, are missing. Its magnetic order, with its orbitals, has less symmetry than the given structure, and so adds to any difference between polarisations. Domains, or warmth, would average that part out. If p, d or f levels of Ir form a band edge, spin–orbit coupling mixes them, which can brighten a weak or forbidden transition, though not one that parity forbids, and can shrink the spread between polarisations.", "The order of its spins splits polarisations that the given structure makes alike, so the spread of the onsets is unsure, and the birefringence may owe something to that order.", "The remaining notes are on the crystal's structure and ground state.", "The magnetic order is undecided, since the lowest states are too close to rank with confidence.", "A distortion to a lower symmetry strains the crystal by up to 1.1% and shifts atoms by up to 0.06 Å, which is averaged out in the structure that is given."]}, "run_times": {"this_property": ["HSE06 single point with band energies (9 atoms, 32 k-points, bands at 4 k-points, spin-polarised): 47 s on 16 vCPUs (Intel Xeon).", "r²SCAN+rVV10 single point with independent-particle optics (9 atoms, 180 k-points, 86 bands, k·p interpolation between the k-points, spin-polarised): 55 s on 16 vCPUs (Intel Xeon).", "r²SCAN+rVV10 single point with independent-particle optics (9 atoms, 180 k-points, 1 k-point for the optics, 18 empty bands, spin-polarised): 78 s on 16 vCPUs (Intel Xeon).", "Together these used 48 vCPU-minutes."]}}